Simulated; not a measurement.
{"formula": "La7Sc", "space_group": "Fm-3m", "property": "magnetic ground state among collinear orders", "method": {"name": "r²SCAN", "program": "dft", "known_error": "On metals with no moment on V to Ni or in an f shell in our tests, it told rightly whether a magnet has a net moment or is an antiferromagnet in 4 of 7, gave moments to 7 of 18 that have no magnetic order, and made weak magnets' moments several times too large. Its competing phases and elements may have used any of our builds. Put on one zero, their energies agreed within 0.13 meV per atom in nine of ten, but about one magnetic run in fifty ended in another state."}, "notes": ["The moments are spins alone, and a site's is that within a sphere whose radius is about 0.4 of its atom's shortest bond."], "caution": "Some of these results are doubtful; see the notes after them.", "values": {"magnetic_order": "antiferromagnetic", "kind_of_order_is_decided_in_this_method": true, "net_moment_μB_per_formula_unit": 0.0, "site_moments_μB": {"Sc": [0.25, -0.25]}, "list_of_orders": [{"order": "the ground state's order (spins opposed in half of the Sc–Sc pairs at 7.36 Å)", "energy_meV_per_magnetic_atom": -7.2}, {"order": "no moments", "energy_meV_per_magnetic_atom": 0}]}, "structure": {"cell": {"a": 10.406}, "sites": [["La", "4a", 0, 0, 0], ["La", "24d", 0, 0.25, 0.25], ["Sc", "4b", 0.5, 0.5, 0.5]], "relaxed_in": "r²SCAN", "starting_structure": "a calculated one from the Alexandria database"}, "ground_state": {"method": "r²SCAN", "program": "dft", "energy_above_hull_meV_per_atom": 28}, "notes_on_the_results": {"notes": ["By their coarse meshes of k-points, the list's energies can be several meV off.", "Spins are opposed in half of the Sc–Sc pairs at 7.36 Å and in all at 10.41 Å. The spins form alternating (111) layers, 6.0 Å apart. Only some starts reach its moments, and DFT often gives such a metal moments that the real one lacks, so this one's may not be real.", "This is the lowest state found from five collinear starts. The list's distances and energies, per Sc, are from rougher runs with fewer k-points, on the structure relaxed from parallel spins. With the two compared states relaxed and with the full k-points, this state lies 7.7 meV per Sc below the state without moments."]}}